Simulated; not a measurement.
{"formula": "ScTi2Mo", "space_group": "P4/mmm", "property": "Bader charges", "method": {"name": "r²SCAN, with Bader's analysis of the density", "program": "our DFT code", "known_error": "In our tests on over 100 crystals, our DFT code's and VASP's mean charges of an element differed by 0.01 e in the median, and by about 0.3 e at most, in perchlorates, where our DFT code's match a calculation with all the electrons."}, "notes": ["A Bader charge is not an oxidation state: in a salt it's usually smaller, and in an alloy it also counts how the atoms share the space.", "Our own script averages the atoms' charges, and gives any maximum of the density on a bond between two like atoms of a non-metal or metalloid to those atoms.", "Electrons between the atoms, as in an electride, count as an atom's unless the density has a maximum there."], "caution": "The crystal's structure or ground state is in some doubt; see the notes after the results.", "structure": {"cell": {"a": 3.261, "c": 6.964}, "sites": [["Sc", "1a", 0, 0, 0], ["Ti", "2h", 0.5, 0.5, 0.2983], ["Mo", "1b", 0, 0, 0.5]], "relaxed_in": "r²SCAN", "starting_structure": "a calculated one from the Alexandria database"}, "values": {"mean_charges_e": {"Sc": 1.05, "Ti": 0.36, "Mo": -1.77}, "mean_basin_volumes_Å3": {"Sc": 15.0, "Ti": 16.8, "Mo": 25.5}}, "ground_state": {"method": "r²SCAN", "program": "our DFT code", "energy_above_hull_meV_per_atom": 70, "magnetic_order": "ferrimagnetic", "kind_of_order_is_decided_in_this_method": false}, "notes_on_the_results": {"notes": ["The remaining notes are on the crystal's structure and ground state.", "The magnetic order is undecided, since the lowest states are too close to rank with confidence. DFT often gives a metal weak moments that the real one lacks, so this one's may not be real."]}, "run_times": {"this_property": ["Our DFT code, r²SCAN single point with Bader charges (4 atoms, 2,904 k-points, spin-polarised): 59 s on 4 vCPUs (AMD EPYC)."]}}